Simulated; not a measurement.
{"formula": "Sr2ZnSbP", "space_group": "Cmc2_1", "property": "electric field gradients and quadrupole couplings", "method": {"name": "r²SCAN+rVV10", "program": "dft", "known_error": "In our tests on 74 crystals, 83 quadrupole couplings of various elements lay typically 10% from the measured ones, and within 25% four times in five, though small ones can be far off."}, "notes": ["The gradients are for atoms at rest. Vzz is the tensor's principal value of largest size. A coupling is the size of eQVzz/h, for the isotope's tabulated quadrupole moment Q (Stone, IAEA, INDC(NDS)-0833, 2021). A site's number counts its element's sites in the structure's order.", "Spin–orbit coupling is left out, which can move the gradients at and beside Sb. In our tests it moved some heavy elements' by next to nothing, and Bi's in Bi₂Se₃ by over half."], "caution": "The crystal's structure or ground state is in some doubt; see the notes after the results.", "values": {"sites": {"Sr1": {"Vzz_1e21_V_per_m2": 5.67, "asymmetry": 0.01, "isotope": "87Sr", "quadrupole_coupling_size_MHz": 41.8, "highest_NQR_line_MHz": 6.97}, "Sr2": {"Vzz_1e21_V_per_m2": 5.22, "asymmetry": 0.1, "isotope": "87Sr", "quadrupole_coupling_size_MHz": 38.5, "highest_NQR_line_MHz": 6.41}, "Zn": {"Vzz_1e21_V_per_m2": 12.2, "asymmetry": 0.29, "isotope": "67Zn", "quadrupole_coupling_size_MHz": 36.1, "highest_NQR_line_MHz": 10.7}, "Sb": {"Vzz_1e21_V_per_m2": -8.85, "asymmetry": 0.68, "Vzz_axis": "at 87° to its shortest bond (to Zn)", "isotope": "121Sb", "quadrupole_coupling_size_MHz": 116, "highest_NQR_line_MHz": 32.4}, "P": {"Vzz_1e21_V_per_m2": 4.21, "asymmetry": 0.66}}}, "structure": {"cell": {"a": 4.351, "b": 18.385, "c": 7.192}, "sites": [["Sr", "4a", 0, 0.0115, 0], ["Sr", "4a", 0, 0.1925, 0.2413], ["Zn", "4a", 0, 0.3741, 0.0696], ["Sb", "4a", 0, 0.1657, 0.7455], ["P", "4a", 0, 0.4282, 0.7765]], "relaxed_in": "r²SCAN+rVV10", "starting_structure": "a calculated one, made by putting other elements into a structure from the Materials Project or the Crystallography Open Database and relaxing it with the learned potential PET-OMat"}, "ground_state": {"method": "r²SCAN+rVV10", "program": "dft", "energy_above_hull_meV_per_atom": 0, "magnetic_order": "none"}, "notes_on_the_results": {"notes": ["By Löwdin's projections, Sb's p orbital along the axis of Vzz holds 1.45 electrons, and the two across it 1.38 each on average. These counts move charge from anions to cations, so they compare only between sites with like neighbours, and to about 0.03 electron. In our tests an imbalance of under 0.2 electron followed the gradient poorly.", "The remaining notes are on the crystal's structure and ground state.", "In r²SCAN+rVV10, a gap as narrow as this crystal's is often half the real one, or less."]}, "run_times": {"this_property": ["r²SCAN+rVV10 single point with electric field gradients (10 atoms, 160 k-points): 34 s on 4 vCPUs (AMD EPYC).", "r²SCAN+rVV10 single point (10 atoms, 160 k-points): 39 s on 4 vCPUs (AMD EPYC).", "Together these used 4.9 vCPU-minutes."]}}